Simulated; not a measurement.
{"formula": "V2Al3", "space_group": "P4/m", "property": "magnetic ground state among collinear orders", "method": {"name": "r²SCAN", "program": "dft", "known_error": "On metals of V to Ni other than oxides and halides in our tests, it told rightly whether a magnet has a net moment or is an antiferromagnet in 82 of 96, made strong magnets' net moments 14% too large on average, and gave moments to 13 of 22 that have no magnetic order. Its competing phases and elements may have used any of our builds. Put on one zero, their energies agreed within 0.13 meV per atom in nine of ten, but about one magnetic run in fifty ended in another state."}, "structure": {"cell": {"a": 6.038, "c": 3.908}, "sites": [["V", "4j", 0.199, 0.3831, 0], ["Al", "1a", 0, 0, 0], ["Al", "1d", 0.5, 0.5, 0.5], ["Al", "4k", 0.1017, 0.6887, 0.5]], "relaxed_in": "r²SCAN", "starting_structure": "a calculated one from the Open Quantum Materials Database"}, "values": {"magnetic_order": "none", "kind_of_order_is_decided_in_this_method": true, "net_moment_μB_per_formula_unit": 0.0}, "ground_state": {"method": "r²SCAN", "program": "dft", "energy_above_hull_meV_per_atom": 82}, "notes_on_the_results": {"notes": ["Another structure of this formula, one from Alexandria in space group C2/m, lies 14 meV per atom below the crystal.", "No lower state came from starting with parallel or opposed spins."]}}